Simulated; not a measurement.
{"molecule": "Mo(cod)(CO)", "what": "How carbonyl(1,5-cyclooctadiene)molybdenum ionises, takes up an electron and breaks into ions, in the gas", "formula": "C9H12MoO", "ligands": {"cod": "1,5-cyclooctadiene", "CO": "carbonyl"}, "about": "Each species is calculated as one molecule in vacuum, in its lowest form found. Molecules are chosen to fill series, and some have never been made.", "series": ["The ions of Mo(CO)L (L neutral), in the gas", "The ions of Mo(cod)(CO)ₙ, in the gas", "Ions by the loss of L from Mo(CO)L (L neutral), in the gas", "Ions by the loss of cod from Mo(cod)(CO)ₙ, in the gas", "Ions by the loss of CO from Mo(CO)L (L neutral), in the gas", "Ions by the loss of CO from Mo(cod)(CO)ₙ, in the gas"], "method": {"program": "PySCF 2.15.1, with density fitting. Our own code converges most of its orbitals, by direct minimisation, moves the atoms, and does some of its sums in a faster order.", "structures": "Relaxed in ωB97X-D3(BJ) and def2-TZVP (def2-SVP on C and H past 12 atoms), with core potentials beyond Kr, and with diffuse s and p functions for an anion. Differences of its forces gave the harmonic vibrations. Hirshfeld's charges and spins rest on spherical, spin-restricted Hartree–Fock atoms in their ground configurations, with fractional fillings.", "search": "A neutral's shapes, conformers and spins were searched with the learned potential OrbMol-v2, and then with DFT. Each ion was relaxed in its likely spins, first in def2-SVP, from the neutral's structure, from forms that the potential proposed and, with up to 8 atoms, from stretched and bent ones. It's the lowest form that any start reached, even if its bonds changed. Other isomers weren't searched for, and may lie lower.", "energies": "Differences of single points on those structures, with all electrons and scalar relativity (X2C), in x2c-TZVPPall with diffuse s, p and d functions (on H, x2c-TZVPall with a diffuse s). Each electronic state is the lowest found in ωB97X-D3(BJ), and the other methods start from it. Open shells are unrestricted, and so is a singlet where that was found to lower it. The main method is ωB97M-V, whose VV10 term is added after convergence, and B2GP-PLYP is a double hybrid. Each species has the spin that is lowest in ωB97M-V, unless all three other functionals put another lower. PBE0, and r²SCAN more so, tend to spread a hole or an extra electron too widely, which makes such ions too stable. An anion counts only if it holds its electron, in ωB97M-V and at its own structure, since the energy of one that doesn't depends on the basis.", "shared_terms": "Every method's value includes the same spin–orbit shift, from two-component X2C with Boettger's screening, in a split-valence basis, with 30% exact and 70% non-collinear Slater exchange, whose spin part is scaled where a transition metal's spin would otherwise change. In tests that scaling itself lowered a state by up to 0.14 eV (2% of an ionisation energy), and which states had it isn't recorded. The shift can also miss much of a degenerate level's lowering, which matters most in small radicals of heavy metals. Adiabatic values and thresholds are for 0 K, with the same unscaled zero-point energies. Vertical ones have none. An affinity is positive where the anion lies below the neutral.", "neutrals_whose_search_was_refined_in_PBE0-D3(BJ)_in_dft": ["cod", "CO"]}, "checks_against_measurements": ["On 24 measured vertical ionisation energies of transition metals' compounds (d⁰ and d¹⁰ halides and oxides, metallocenes and two carbonyls), ωB97M-V is off by a mean of 0.22 eV (2.3%), which passes the limit of 5% that was set beforehand, as do its trends. It had no case like this one, so this counts as unchecked.", "On 23 measured adiabatic ionisation energies of transition metals' compounds (small oxides, carbonyls, Cp compounds and three monofluorides), ωB97M-V is off by a mean of 0.22 eV (2.9%), which passes the limit of 5% that was set beforehand, as do its trends. It had no case like this one, so this counts as unchecked.", "On 36 measured adiabatic electron affinities of transition metals' compounds (mostly oxides and carbonyls, with only two halides), ωB97M-V is off by a mean of 0.20 eV (9.8%), which passes the limit of 12% that was set beforehand, as do its trends. It had no case like this one, so this counts as unchecked.", "On 14 measured vertical detachment energies (two thirds of them of metal halides' closed-shell anions), ωB97M-V is off by a mean of 0.13 eV (2.7%), but that is too few to judge. It gave no value for 1 more. Its mean signed error is -2.0%, and its largest is 0.22 eV. Its differences between related molecules are 17% off, and 5 of the 5 that are clearly not zero have the right sign. The other methods' mean errors are PBE0-D3(BJ) 11.1% on 14, r²SCAN-D4 15.0% on 14, B2GP-PLYP-D3(BJ) 5.4% on 14, CCSD(T) 1.2% on 14.", "On 16 measured thresholds of dissociative ionisation (of halomethanes, three hydrides and three carbonyls), ωB97M-V is off by a mean of 0.25 eV (2.1%), which passes the limit of 3% that was set beforehand, as do its trends. It had no case like this one, so this counts as unchecked.", "Vertical affinities and the other thresholds have no check of their own."], "check_of_the_search": "120 of these molecules, of up to 25 atoms, were drawn at random and calculated again from other starts, with twice the search. Of 63 main-group ones, 59 kept their ionisation energies and adiabatic affinity within 0.05 eV (about 0.5% of an ionisation energy), and in 1 a value changed by over 0.2 eV or only one search found the ion. Of 57 with a transition metal, 54 kept their ionisation energies and adiabatic affinity within 0.05 eV (about 0.5% of an ionisation energy), and in none a value changed by over 0.2 eV or only one search found the ion.", "check_in_a_second_code": "Psi4 1.11 repeated ωB97M-V's single points for 56 small molecules drawn at random, from its own first guess and with no search for the electronic state. Of 99 adiabatic ionisation energies and affinities, 88 agree within 0.02 eV (about 0.2% of an ionisation energy, or 1% of an affinity), and 9 differ by over 0.1 eV. In 8 of those Psi4's total energies are the higher, as they would be if it stopped in a higher state. The median difference is 0.3 meV. ", "doubts": ["Some of these results are doubtful; see the notes after them."], "ionisation": {"vertical_ionisation_energy": {"eV": {"ωB97M-V": 6.17, "PBE0-D3(BJ)": 6.12, "r²SCAN-D4": 6.1, "B2GP-PLYP-D3(BJ)": 6.31}, "agreement": "They agree on its sign, and span 0.21 eV (3% of ωB97M-V's).", "of_which_eV": {"spin–orbit": 0.0}}, "adiabatic_ionisation_energy": {"eV": {"ωB97M-V": 5.73, "PBE0-D3(BJ)": 5.75, "r²SCAN-D4": 5.81, "B2GP-PLYP-D3(BJ)": 5.96}, "agreement": "They agree on its sign, and span 0.23 eV (4% of ωB97M-V's).", "of_which_eV": {"zero-point": 0.06, "spin–orbit": 0.0}}, "the_ion's_relaxation_from_the_neutral's_structure_in_ωB97M-V_eV": -0.5, "the_orbital_that_is_emptied_in_ωB97M-V": {"percent_on": {"Mo 4d": 76, "C 2p": 10, "O 2p": 5}, "rms_radius_Å": 1.6, "without_that_electron_it_is_a": "doublet"}}, "attachment": {"vertical_electron_affinity": {"eV": {"ωB97M-V": 0.21, "PBE0-D3(BJ)": 0.32, "r²SCAN-D4": 0.4, "B2GP-PLYP-D3(BJ)": 0.28}, "agreement": "They agree on its sign, and span 0.19 eV (90% of ωB97M-V's).", "of_which_eV": {"spin–orbit": 0.01}}, "adiabatic_electron_affinity": {"eV": {"ωB97M-V": 0.88, "PBE0-D3(BJ)": 0.92, "r²SCAN-D4": 1.02, "B2GP-PLYP-D3(BJ)": 0.73}, "agreement": "They agree on its sign, and span 0.29 eV (33% of ωB97M-V's).", "of_which_eV": {"zero-point": 0.1, "spin–orbit": 0.0}}, "anion's_vertical_detachment_energy": {"eV": {"ωB97M-V": 1.37, "PBE0-D3(BJ)": 1.46, "r²SCAN-D4": 1.52, "B2GP-PLYP-D3(BJ)": 1.29}, "agreement": "They agree on its sign, and span 0.23 eV (17% of ωB97M-V's).", "of_which_eV": {"spin–orbit": 0.0}}, "the_ion's_relaxation_from_the_neutral's_structure_in_ωB97M-V_eV": -0.59, "the_extra_electron's_orbital_in_the_relaxed_anion_in_ωB97M-V": {"percent_on": {"Mo 4d": 77, "C 2p": 13}, "rms_radius_Å": 1.6, "without_that_electron_it_is_a": "singlet"}}, "breaking": {"a_threshold_is": "The least energy that an electron has to bring, for two parts at rest in their lowest forms. An ion can appear later than that, since no barrier or rate of breaking is calculated, and attachment happens only at the molecule's resonances, which aren't calculated either. A negative threshold means that the step gives out energy. To break a bond into neutrals or an ion pair, an electron usually has to excite the molecule first, which can take several eV more than the energy given. Only the breaks that are listed were calculated, and another, such as one within a ligand or the loss of H2 or HX, may need less.", "breaks": [{"parts": [{"species": "Mo(CO)", "name": "carbonylmolybdenum", "spins": {"Mo(CO)": "quintet", "Mo(CO)⁺": "sextet", "Mo(CO)⁻": "quartet"}, "in_ωB97M-V_eV": {"adiabatic ionisation energy": 6.13, "adiabatic electron affinity": 0.87}}, {"species": "cod", "name": "1,5-cyclooctadiene", "spins": {"cod": "singlet", "cod⁺": "doublet"}, "in_ωB97M-V_eV": {"adiabatic ionisation energy": 8.54}, "notes": ["No form of cod⁻ was found that holds its electron and lies less than 1 eV above cod, in ωB97X-D3(BJ) and without zero-point energy."]}], "thresholds": [{"bond dissociation energy at 0 K": "Mo(cod)(CO) → Mo(CO) + cod", "eV": {"ωB97M-V": 2.68, "PBE0-D3(BJ)": 2.79, "r²SCAN-D4": 2.82, "B2GP-PLYP-D3(BJ)": 3.4}, "agreement": "They agree on its sign, and span 0.72 eV (27% of ωB97M-V's).", "of_which_eV": {"zero-point": -0.03, "spin–orbit": 0.0}}, {"dissociative ionisation": "e⁻ + Mo(cod)(CO) → Mo(CO)⁺ + cod + 2 e⁻", "eV": {"ωB97M-V": 8.8, "PBE0-D3(BJ)": 9.26, "r²SCAN-D4": 9.46, "B2GP-PLYP-D3(BJ)": 9.62}, "agreement": "They agree on its sign, and span 0.82 eV (9% of ωB97M-V's).", "of_which_eV": {"zero-point": -0.04, "spin–orbit": 0.01}, "dissociation_energy_of_Mo(cod)(CO)⁺_into_these_in_ωB97M-V_eV": 3.08}, {"dissociative ionisation": "e⁻ + Mo(cod)(CO) → Mo(CO) + cod⁺ + 2 e⁻", "eV": {"ωB97M-V": 11.21, "PBE0-D3(BJ)": 11.13, "r²SCAN-D4": 11.07, "B2GP-PLYP-D3(BJ)": 11.92}, "agreement": "They agree on its sign, and span 0.85 eV (8% of ωB97M-V's).", "of_which_eV": {"zero-point": -0.1, "spin–orbit": 0.0}, "dissociation_energy_of_Mo(cod)(CO)⁺_into_these_in_ωB97M-V_eV": 5.49}, {"dissociative attachment": "e⁻ + Mo(cod)(CO) → Mo(CO)⁻ + cod", "eV": {"ωB97M-V": 1.8, "PBE0-D3(BJ)": 2.05, "r²SCAN-D4": 2.07, "B2GP-PLYP-D3(BJ)": 2.62}, "agreement": "They agree on its sign, and span 0.82 eV (46% of ωB97M-V's).", "of_which_eV": {"zero-point": -0.04, "spin–orbit": 0.0}, "dissociation_energy_of_Mo(cod)(CO)⁻_into_these_in_ωB97M-V_eV": 2.68}, {"ion pair": "e⁻ + Mo(cod)(CO) → Mo(CO)⁻ + cod⁺ + e⁻", "eV": {"ωB97M-V": 10.34, "PBE0-D3(BJ)": 10.39, "r²SCAN-D4": 10.31, "B2GP-PLYP-D3(BJ)": 11.15}, "agreement": "They agree on its sign, and span 0.84 eV (8% of ωB97M-V's).", "of_which_eV": {"zero-point": -0.11, "spin–orbit": 0.0}}]}, {"parts": [{"species": "Mo(cod)", "name": "(1,5-cyclooctadiene)molybdenum", "spins": {"Mo(cod)": "triplet", "Mo(cod)⁺": "quartet", "Mo(cod)⁻": "doublet"}, "in_ωB97M-V_eV": {"adiabatic ionisation energy": 6.06, "adiabatic electron affinity": 0.5}}, {"species": "CO", "name": "carbon monoxide", "spins": {"CO": "singlet", "CO⁺": "doublet"}, "in_ωB97M-V_eV": {"adiabatic ionisation energy": 14.21}, "notes": ["No form of CO⁻ was found that holds its electron and lies less than 1 eV above CO, in ωB97X-D3(BJ) and without zero-point energy."]}], "thresholds": [{"bond dissociation energy at 0 K": "Mo(cod)(CO) → Mo(cod) + CO", "eV": {"ωB97M-V": 1.39, "PBE0-D3(BJ)": 1.6, "r²SCAN-D4": 1.68, "B2GP-PLYP-D3(BJ)": 1.81}, "agreement": "They agree on its sign, and span 0.42 eV (30% of ωB97M-V's).", "of_which_eV": {"zero-point": -0.13, "spin–orbit": 0.0}}, {"dissociative ionisation": "e⁻ + Mo(cod)(CO) → Mo(cod)⁺ + CO + 2 e⁻", "eV": {"ωB97M-V": 7.45, "PBE0-D3(BJ)": 7.76, "r²SCAN-D4": 7.94, "B2GP-PLYP-D3(BJ)": 8.05}, "agreement": "They agree on its sign, and span 0.60 eV (8% of ωB97M-V's).", "of_which_eV": {"zero-point": -0.08, "spin–orbit": 0.0}, "dissociation_energy_of_Mo(cod)(CO)⁺_into_these_in_ωB97M-V_eV": 1.72}, {"dissociative ionisation": "e⁻ + Mo(cod)(CO) → Mo(cod) + CO⁺ + 2 e⁻", "eV": {"ωB97M-V": 15.61, "PBE0-D3(BJ)": 15.58, "r²SCAN-D4": 15.51, "B2GP-PLYP-D3(BJ)": 15.83}, "agreement": "They agree on its sign, and span 0.32 eV (2% of ωB97M-V's).", "of_which_eV": {"zero-point": -0.13, "spin–orbit": 0.0}, "dissociation_energy_of_Mo(cod)(CO)⁺_into_these_in_ωB97M-V_eV": 9.88}, {"dissociative attachment": "e⁻ + Mo(cod)(CO) → Mo(cod)⁻ + CO", "eV": {"ωB97M-V": 0.9, "PBE0-D3(BJ)": 1.11, "r²SCAN-D4": 1.14, "B2GP-PLYP-D3(BJ)": 1.34}, "agreement": "They agree on its sign, and span 0.44 eV (49% of ωB97M-V's).", "of_which_eV": {"zero-point": -0.18, "spin–orbit": 0.0}, "dissociation_energy_of_Mo(cod)(CO)⁻_into_these_in_ωB97M-V_eV": 1.78}, {"ion pair": "e⁻ + Mo(cod)(CO) → Mo(cod)⁻ + CO⁺ + e⁻", "eV": {"ωB97M-V": 15.11, "PBE0-D3(BJ)": 15.09, "r²SCAN-D4": 14.98, "B2GP-PLYP-D3(BJ)": 15.36}, "agreement": "They agree on its sign, and span 0.38 eV (3% of ωB97M-V's).", "of_which_eV": {"zero-point": -0.18, "spin–orbit": 0.0}}]}], "notes": ["In ωB97M-V the lowest dissociative ionisation here is e⁻ + Mo(cod)(CO) → Mo(cod)⁺ + CO + 2 e⁻, at 7.45 eV. It's the lowest in the other methods too.", "In ωB97M-V the lowest dissociative attachment here is e⁻ + Mo(cod)(CO) → Mo(cod)⁻ + CO, at 0.90 eV. It's the lowest in the other methods too."]}, "structures": [{"species": "Mo(cod)(CO)", "spin": "singlet", "spins_relaxed": ["singlet", "triplet", "quintet"], "electronic_energies_of_other_low_spins_over_this_one_eV": {"triplet": {"ωB97M-V": 0.17, "PBE0-D3(BJ)": 0.14, "r²SCAN-D4": 0.15, "B2GP-PLYP-D3(BJ)": 0.33}}, "starts_relaxed": {"by the learned potential": 58, "by DFT": 6}, "in_ωB97X-D3(BJ)": {"parts": [{"part": "Mo", "count": 1, "Hirshfeld_charge_e": 0.45}, {"part": "cod", "count": 1, "distances_Å": {"Mo–C": [2.063, 2.077, 2.174, 2.175]}, "Hirshfeld_charge_e": -0.27}, {"part": "CO", "count": 1, "distances_Å": {"Mo–C": 1.934}, "Hirshfeld_charge_e": -0.18}], "angles_degrees": {"C–Mo–cod": [105]}, "zero_point_energy_eV": 5.194, "atoms_Å": "Mo 0.000 0.000 0.000; C 0.739 1.748 -1.953; C 0.469 0.308 -2.550; C 0.782 -0.918 -1.673; C 1.847 -0.900 -0.712; C 3.022 0.071 -0.750; C 2.868 1.158 0.323; C 1.419 1.555 0.543; C 0.475 1.970 -0.457; H 0.110 2.442 -2.531; H 1.779 2.024 -2.176; H 1.035 0.253 -3.495; H -0.593 0.241 -2.856; H 0.373 -1.872 -2.041; H 2.083 -1.881 -0.280; H 3.107 0.518 -1.752; H 3.966 -0.476 -0.592; H 3.238 0.762 1.283; H 3.496 2.039 0.089; H 1.243 2.013 1.527; H -0.244 2.763 -0.197; C 0.525 -0.665 1.738; O 0.991 -1.057 2.724"}}, {"species": "Mo(cod)(CO)⁺", "spin": "doublet", "⟨S²⟩_in_ωB97M-V": 0.76, "spins_relaxed": ["doublet", "quartet"], "starts_relaxed": {"by the learned potential": 44, "by DFT": 5}, "in_ωB97X-D3(BJ)": {"parts": [{"part": "Mo", "count": 1, "Hirshfeld_charge_e": 0.71, "Hirshfeld_spin": 0.95}, {"part": "cod", "count": 1, "distances_Å": {"Mo–C": [2.131, 2.148, 2.253, 2.253]}, "Hirshfeld_charge_e": 0.3, "Hirshfeld_spin": 0.05}, {"part": "CO", "count": 1, "distances_Å": {"Mo–C": 1.949}, "Hirshfeld_charge_e": 0.0, "Hirshfeld_spin": 0.0}], "angles_degrees": {"C–Mo–cod": [94]}, "zero_point_energy_eV": 5.25, "atoms_Å": "Mo 0.000 0.000 0.000; C 1.089 0.820 -2.655; C 1.526 -0.629 -2.340; C 1.714 -0.931 -0.857; C 2.249 -0.055 0.111; C 2.890 1.292 -0.209; C 1.922 2.493 -0.175; C 0.486 2.140 -0.507; C 0.098 1.387 -1.637; H 0.624 0.839 -3.651; H 1.960 1.485 -2.717; H 2.450 -0.877 -2.890; H 0.768 -1.332 -2.730; H 1.711 -2.003 -0.599; H 2.592 -0.531 1.037; H 3.381 1.214 -1.189; H 3.699 1.469 0.514; H 1.937 2.955 0.823; H 2.265 3.278 -0.870; H -0.267 2.820 -0.088; H -0.934 1.539 -1.993; C 0.421 0.880 1.688; O 0.700 1.408 2.661"}}, {"species": "Mo(cod)(CO)⁻", "spin": "doublet", "⟨S²⟩_in_ωB97M-V": 0.77, "spins_relaxed": ["doublet", "quartet", "sextet"], "electronic_energies_of_other_low_spins_over_this_one_eV": {"quartet": {"ωB97M-V": 0.4, "PBE0-D3(BJ)": 0.36, "r²SCAN-D4": 0.39, "B2GP-PLYP-D3(BJ)": 0.56}}, "starts_relaxed": {"by the learned potential": 60, "by DFT": 7}, "in_ωB97X-D3(BJ)": {"parts": [{"part": "Mo", "count": 1, "Hirshfeld_charge_e": 0.33, "Hirshfeld_spin": 0.83}, {"part": "cod", "count": 1, "distances_Å": {"Mo–C": [2.115, 2.129, 2.131, 2.2]}, "Hirshfeld_charge_e": -0.97, "Hirshfeld_spin": 0.09}, {"part": "CO", "count": 1, "distances_Å": {"Mo–C": 1.985}, "Hirshfeld_charge_e": -0.36, "Hirshfeld_spin": 0.08}], "angles_degrees": {"C–Mo–cod": [129]}, "zero_point_energy_eV": 5.099, "atoms_Å": "Mo 0.000 0.000 0.000; C -1.086 -2.806 0.779; C -2.042 -2.281 -0.313; C -1.419 -1.139 -1.105; C -0.132 -1.260 -1.798; C 0.717 -2.527 -1.701; C 1.695 -2.503 -0.499; C 1.237 -1.591 0.641; C -0.103 -1.723 1.249; H -0.537 -3.693 0.413; H -1.678 -3.167 1.640; H -2.377 -3.113 -0.971; H -2.953 -1.886 0.172; H -2.167 -0.518 -1.636; H -0.086 -0.752 -2.777; H 1.297 -2.655 -2.634; H 0.070 -3.422 -1.643; H 1.894 -3.541 -0.148; H 2.670 -2.118 -0.852; H 2.053 -1.384 1.356; H -0.127 -1.583 2.341; C 0.283 0.958 1.715; O 0.479 1.344 2.807"}}], "notes_on_the_results": {"doubts": ["ωB97M-V lies 0.46 eV outside the other functionals' range for e⁻ + Mo(cod)(CO) → Mo(CO)⁺ + cod + 2 e⁻ (and over 0.3 eV for 1 more threshold), so the main value is unsure. In smaller compounds of transition metals where it did so, CCSD(T) usually lay towards the others.", "The double hybrid lies 0.75 eV outside the other functionals' range for e⁻ + Mo(cod)(CO) → Mo(CO)⁻ + cod⁺ + e⁻ (and over 0.6 eV for 1 more threshold). Either side may be wrong, as where one determinant describes a species badly.", "In the reference determinant of B2GP-PLYP-D3(BJ), Mo(cod)(CO)⁻ is a mixture of spins (⟨S²⟩ is 1.05, against 0.75 for a pure doublet), which makes B2GP-PLYP-D3(BJ) less sure.", "The methods disagree on the spin of Mo(CO)⁻: the doublet is lower in B2GP-PLYP-D3(BJ), by up to 0.11 eV. The relaxed Mo(CO)⁻ is taken as the quartet in every method.", "In ωB97M-V, Mo(CO)⁻ is a mixture of spins (⟨S²⟩ is 4.20, against 3.75 for a pure quartet), and no energy is corrected for that.", "The methods disagree on the spin of Mo(cod)⁺: the doublet is lower in B2GP-PLYP-D3(BJ), by up to 0.03 eV. The relaxed Mo(cod)⁺ is taken as the quartet in every method.", "The methods disagree on the spin of Mo(cod)⁻: the quartet is lower in PBE0-D3(BJ) and B2GP-PLYP-D3(BJ), by up to 0.04 eV. The relaxed Mo(cod)⁻ is taken as the doublet in every method.", "In ωB97M-V, Mo(cod)⁻ is a mixture of spins (⟨S²⟩ is 1.46, against 0.75 for a pure doublet), and no energy is corrected for that.", "In B2GP-PLYP-D3(BJ), Mo(cod)(CO)⁻ at the neutral's structure slid away from the electronic state that it started in."]}, "run_times": ["search over shapes, conformers and spins, with the learned potential OrbMol-v2, 3 runs (3 to 23 atoms): 14 to 174 s each on 4 vCPUs (AMD EPYC, Intel Xeon).", "ωB97X-D3(BJ) relaxations of a neutral species, with its vibrations, and its single points in four functionals and with spin–orbit coupling, and its ions at that structure, its Hartree–Fock orbitals and its dipole in small fields, in PySCF (23 atoms): 4,291 s on 16 vCPUs (AMD EPYC).", "search over the ions' shapes, conformers and spins, with the learned potential OrbMol-v2, 4 runs (3 to 23 atoms): 23 to 236 s each on 4 vCPUs (AMD EPYC).", "ωB97X-D3(BJ) relaxations of a cation, with its vibrations, and its single points in four functionals and with spin–orbit coupling, in PySCF (23 atoms): 1,365 s on 16 vCPUs (AMD EPYC).", "ωB97X-D3(BJ) relaxations of an anion, with its vibrations, and its single points in four functionals and with spin–orbit coupling, in PySCF (23 atoms): 4,105 s on 16 vCPUs (AMD EPYC).", "ωB97X-D3(BJ) relaxations of a neutral species, with its vibrations, and its single points in four functionals and with spin–orbit coupling, and its ions at that structure, its Hartree–Fock orbitals and its dipole in small fields, in PySCF, 2 runs (2 to 3 atoms): 21 to 643 s each on 4 vCPUs (AMD EPYC).", "ωB97X-D3(BJ) relaxations of a cation, with its vibrations, and its single points in four functionals and with spin–orbit coupling, in PySCF, 2 runs (2 to 3 atoms): 26 to 177 s each on 4 vCPUs (AMD EPYC).", "ωB97X-D3(BJ) relaxations of an anion, with its vibrations, and its single points in four functionals and with spin–orbit coupling, in PySCF (3 atoms): 564 s on 4 vCPUs (AMD EPYC).", "ωB97X-D3(BJ) relaxations of a neutral species, with its vibrations, and its single points in four functionals and with spin–orbit coupling, and its ions at that structure, its Hartree–Fock orbitals and its dipole in small fields, in PySCF, 2 runs (20 to 21 atoms): 596 to 3,955 s each on 8 vCPUs (AMD EPYC).", "ωB97X-D3(BJ) relaxations of a cation, with its vibrations, and its single points in four functionals and with spin–orbit coupling, in PySCF, 2 runs (20 to 21 atoms): 1,053 to 2,390 s each on 8 vCPUs (AMD EPYC).", "ωB97X-D3(BJ) relaxations of an anion, in PySCF (20 atoms): 167 s on 8 vCPUs (AMD EPYC).", "ωB97X-D3(BJ) relaxations of an anion, with its vibrations, and its single points in four functionals and with spin–orbit coupling, in PySCF (21 atoms): 2,778 s on 8 vCPUs (Intel Xeon).", "ωB97X-D3(BJ) relaxations of an anion, in PySCF (2 atoms): 14 s on 4 vCPUs (AMD EPYC).", "a repeat of a neutral's Hartree–Fock orbitals, in PySCF (23 atoms): 39 s on 16 vCPUs (AMD EPYC).", "a repeat of two charges' ωB97M-V single points, for the orbital between them, in PySCF (23 atoms): 172 s on 16 vCPUs (Intel Xeon)."]}